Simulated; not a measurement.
{"formula": "RbTlFeBr4", "space_group": "P2_1", "property": "magnetic ordering temperature, exchange couplings and magnons", "method": {"name": "r²SCAN+U+rVV10 (U = 2.5 eV on Fe) fit to collinear orders' energies, with a classical Monte Carlo", "program": "The DFT code and UppASD 6.0.2", "known_error": "On oxides and fluorides with a U it was mostly too low, and came within a quarter of the measured ordering temperature for 7 of 9 in our first test but only 1 of 11 in a second, where it gave 0.1 to 2 times the measured one, and it was far too high for a ferromagnetic iodide."}, "notes": ["These values belong to the calculated collinear order, which may well not be the real one, and another order would have others.", "The couplings are from the energies of collinear orders, with the relaxed crystal held. 15 runs were made, in cells of up to 28 atoms. The k-meshes have 12 to 24 points.", "The model leaves out anisotropy, which can hold a collinear order against a small gain.", "The Curie–Weiss temperature is much rougher than an ordering temperature, and can have the wrong sign where couplings compete.", "A coupling's neighbours are the number of such pairs that an atom of its first site has, on average.", "With the same couplings, quantum spins S would have mean-field and Curie–Weiss temperatures (S + 1)/S times as large as these classical ones.", "With a U the couplings and magnons may still be too strong. Classical spins order too low, which can hide that in the temperature.", "The values leave out spin–orbit coupling.", "The remaining notes are on the crystal's structure and ground state.", "In our tests on five chlorides and bromides, the gap in r²SCAN with a U was up to 1.5 eV too narrow.", "r²SCAN+U+rVV10 can choose the wrong magnetic order, or give one to a crystal that really has none.", "With a U, an order of the d orbitals can distort a crystal far more than it really does."], "caution": "Some of these results are doubtful; see the notes after them.", "values": {"neel_temperature_K": null, "mean_field_temperature_K": null, "curie_weiss_temperature_K": -4.9, "model_keeps_the_order": false, "magnon_bandwidth_meV": null, "mean_spins_with_what_they_induce_μB": {"Fe": 4.0}, "chief_couplings": [{"pair": "Fe–Fe", "distance_Å": 5.99, "neighbours": 2, "spins": "opposed", "J_meV": -0.11}, {"pair": "Fe–Fe", "distance_Å": 6.34, "neighbours": 2, "spins": "opposed", "J_meV": -0.08}, {"pair": "Fe–Fe", "distance_Å": 6.96, "neighbours": 2, "spins": "opposed", "J_meV": -0.19}, {"pair": "Fe–Fe", "distance_Å": 7.39, "neighbours": 2, "spins": "parallel", "J_meV": -0.22}, {"pair": "Fe–Fe", "distance_Å": 8.56, "neighbours": 2, "spins": "opposed", "J_meV": -0.03}]}, "structure": {"cell": {"a": 7.162, "b": 7.388, "c": 9.417, "beta": 109.73}, "sites": [["Rb", "2a", 0.1995, 0, 0.0388], ["Tl", "2a", 0.2795, 0.0029, 0.578], ["Fe", "2a", 0.2145, 0.4933, 0.7818], ["Br", "2a", 0.0166, 0.2509, 0.2826], ["Br", "2a", 0.0237, 0.74, 0.2892], ["Br", "2a", 0.3678, 0.4973, 0.0583], ["Br", "2a", 0.4257, 0.4746, 0.6284]], "relaxed_in": "r²SCAN+U+rVV10 (U = 2.5 eV on Fe)", "starting_structure": "a calculated one from the Alexandria database"}, "ground_state": {"method": "r²SCAN+U+rVV10", "program": "dft", "energy_above_hull_meV_per_atom": 35, "magnetic_order": "antiferromagnetic"}, "notes_on_the_results": {"notes": ["They are fitted to E = −Σ J e·e over pairs of unit vectors, so a positive J favours parallel spins. There are 6 couplings, out to 8.6 Å, which take in those of longer bonds. Of the couplings, 1 is too small to tell from none, and taken as none. The fit misses the energies by 0.03 meV per spin, where those energies span 0.90 meV per spin. So large a misfit could hide weak couplings that matter, so the results are rough.", "All of one atom's couplings add up to: Fe +0.38 meV. In such a sum each counts as positive where it favours this order. In the model, parallel spins lie 0.82 meV per spin above this order, with the structure held.", "Cooled in UppASD, the model ends in a spiral or canted state, 0.13 meV per spin below this order. That gain is 39.5% of the cooled state's energy. In that state the Fe–Fe pairs at 6.96 Å that are opposed in this order have a mean cosine of −0.50, and the Fe–Fe pairs at 7.39 Å that are parallel in this order have a mean cosine of −0.50.", "In a classical Monte Carlo (UppASD) the cooled state orders at 1.2 K, against 2.4 K in mean field. Since that state isn't the collinear order that was calculated, neither of its temperatures is given as a value.", "The remaining notes are on the crystal's structure and ground state.", "The crystal's relaxation began in space group P2_1/m with 14 atoms in the primitive cell, and didn't keep that symmetry."]}, "run_times": {"this_property": ["r²SCAN+U+rVV10 single point, 14 runs (spin-polarised): from 12 s to 46 s (both of those: 28 atoms, 12 k-points) on 16 vCPUs, summing to 6.5 min.", "r²SCAN+U+rVV10 single point (14 atoms, 24 k-points, spin-polarised): 47 s on 4 vCPUs (Intel Xeon).", "UppASD, classical Heisenberg Monte Carlo temperature scan with the model's ground state (2 spins and 10 couplings per cell, supercells of some thousands of spins): 37 s on 16 vCPUs (AMD EPYC).", "Together these used 2.0 vCPU-hours."]}}